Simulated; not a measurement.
{"formula": "ZnScInS4", "space_group": "Imma", "property": "dielectric response", "method": {"name": "r²SCAN perturbation theory, at 0 K", "program": "dft", "known_error": "In our tests against measurements, in r²SCAN, electronic permittivities over 5, in transition metals' compounds, were typically 16% too high (12 crystals), and static ones under 20 in those compounds were 13% off (10, mostly measured at room temperature)."}, "notes": ["The indices and the reflectance, at normal incidence, hold well below the gap and above the vibrations, and the polarisability is by Clausius and Mossotti's relation. A single permittivity is a mean over directions, and the single index and the reflectance follow from the mean electronic permittivity. The principal indices are listed lowest first, and the birefringence is their spread.", "Tensors have x along a and y in the plane of a and b, and a Born tensor is that of the atom at its site's listed position, with a row for each direction of the field. An element's sites are numbered in the structure's order.", "The listed frequencies are harmonic, at Γ and transverse, with each degenerate set given once. Stability away from Γ wasn't calculated.", "The remaining notes are on the crystal's structure and ground state.", "The gap in r²SCAN is typically 20 to 30% too narrow, by our tests."], "caution": "Some of these results are doubtful; see the notes after them.", "values": {"static_permittivity": 14.4, "electronic_permittivity": 6.71, "ionic_permittivity": 7.7, "refractive_index": 2.59, "principal_refractive_indices": [2.577, 2.583, 2.609], "birefringence": 0.032, "reflectance_below_the_gap": 0.196, "electronic_polarisability_Å3_per_formula_unit": 23.1, "static_permittivity_tensor": [[15.5, 0, 0], [0, 13.1, 0], [0, 0, 14.7]], "electronic_permittivity_tensor": [[6.81, 0, 0], [0, 6.67, 0], [0, 0, 6.64]], "born_charges_e": [{"site": "Zn", "mean": 2.52, "tensor": [[2.48, 0, 0], [0, 2.61, 0], [0, 0, 2.49]]}, {"site": "Sc", "mean": 3.75, "tensor": [[4.36, 0, 0.56], [0, 3.15, 0], [0.5, 0, 3.74]]}, {"site": "In", "mean": 3.45, "tensor": [[3.07, 0, 0], [0, 3.75, 0.72], [0, 0.62, 3.52]]}, {"site": "S1", "mean": -2.49, "tensor": [[-2.41, 0, 0], [0, -2.78, 0.28], [0, 0.4, -2.28]]}, {"site": "S2", "mean": -2.37, "tensor": [[-2.54, 0, 0.44], [0, -1.98, 0], [0.33, 0, -2.6]]}], "infrared_active_frequencies_cm-1": [55, 79, 82, 96, 97, 99, 199, 201, 201, 221, 230, 231, 235, 240, 254, 280, 317, 326, 332, 363], "permittivity_that_each_adds": [0.01, 0.02, 0.05, 0.06, 0.08, 0.03, 1.31, 0.11, 0.86, 0.42, 0.57, 2.38, 0.13, 0.19, 0.47, 0.04, 0.1, 0.33, 0.53, 0.01], "other_optical_frequencies_cm-1": [63, 123, 124, 127, 129, 178, 188, 190, 197, 206, 246, 248, 251, 262, 282, 305, 309, 309, 361], "highest_polar_longitudinal_frequency_cm-1": 386}, "structure": {"cell": {"a": 7.419, "b": 7.496, "c": 10.636}, "sites": [["Zn", "4e", 0, 0.25, 0.6273], ["Sc", "4c", 0.25, 0.25, 0.25], ["In", "4a", 0, 0, 0], ["S", "8h", 0, 0.0109, 0.2492], ["S", "8i", 0.2438, 0.25, 0.0062]], "relaxed_in": "r²SCAN", "starting_structure": "a calculated one from the Alexandria database"}, "ground_state": {"method": "r²SCAN", "program": "dft", "energy_above_hull_meV_per_atom": 20, "magnetic_order": "none"}, "notes_on_the_results": {"notes": ["The k-mesh may be coarse for the vibrations. It wasn't refined further, since a small error in their forces would change the static permittivity by under 4%.", "Of the 7.70 that the ions add to the mean permittivity, 2.38 comes from the vibration at 231 cm⁻¹ (kinetic energy 56% S and 33% Sc), 1.31 from that at 199 cm⁻¹ (45% In, 33% S and 21% Zn) and 0.86 from that at 201 cm⁻¹ (49% S, 27% In and 21% Zn). The polar vibrations' mean frequency, weighted by what each adds and taken over inverse squares, is 217 cm⁻¹. That leaves out those under 96 cm⁻¹, which together add only 0.08.", "The lowest optical vibration's kinetic energy is 76% In and 15% S, and the highest one's 76% S and 21% Sc.", "The structure's symmetry forbids piezoelectricity."]}, "run_times": {"this_property": ["r²SCAN DFPT Γ-point phonons, permittivity and Born charges with their ground state (14 atoms, 48 k-points, 5×5×5 k-mesh for the density and further k-points of its own for the field's response): 70 s on 16 vCPUs (Intel Xeon)."]}}